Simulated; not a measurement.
{"material": "amorphous Zr₀.₉Dy₀.₁O₁.₉₅ on 4H-SiC", "family": "amorphous insulators on GaN and silicon carbide", "design": {"channel": "4H-SiC", "host": "Zr", "guest": "Dy", "share": 0.1, "nitrogen": 0}, "what": "one periodic stack of amorphous Zr₀.₉Dy₀.₁O₁.₉₅ and 4H-SiC(0001), with two interfaces", "formula": "Dy4Zr31C120H24O80Si120", "method": "Quenched from the melt with the learned potential PET-MAD, and partly relaxed in r²SCAN (our DFT code) with the channel's inner planes held. The barriers use this stack's line-up, HSE06 edges for the channel, and dielectric-dependent PBE0 edges for the vibrating glass. The channel is two mirrored halves, whose backs are capped with hydrogen and face each other across a gap.", "check_against_measurements": {"summary": "Barriers for holes were compared with 18 photoemission values from three groups, mostly of simple oxides on GaN. A change of insulator within one group's values was 0.63 eV off, against 1.03 eV for predicting no change, but among the metal oxides alone it was hardly better than predicting no change. Barriers for electrons failed the same check (1.6 eV off, no better than no change), and oxynitrides, the interface's own dipole and the other properties are unchecked.", "properties": {"barrier for holes": {"bar": "missed, with an error in a change of 0.63 eV, where 0.5 was allowed and predicting no change gives 1.03", "least_change_taken_as_resolved": "0.65 eV"}}, "failed": {"barrier for electrons": "an error in a change of 1.63 eV, against a bar of 0.50 and 1.60 for predicting no change"}}, "known_limit": "Against 12 measured cases on GaN and SiC, ten of this method's conduction edges were within about 0.8 eV, as often high as low. MgO's was about 3 eV too low, and that of an oxide of Al and Ti 1.5 eV too high. So a change in the barrier for electrons between insulators was no better than predicting none. Where our DFT code holds a lanthanide's 4f shell in the core, it uses pslibrary's PAW files with an added f projector. That projector was set by agreement with VASP, so a repeat in VASP isn't wholly independent.", "caveats": ["The learned potential treated Dy as Y. DFT has Dy with its 4f shell in the core, so the edges leave out any 4f levels.", "By our own rule, a cell is partly crystallised if its cations' strongest Bragg peak is over half a perfect crystal's. Glassy ones have 0.15 to 0.4 of it, and some lie between.", "The hybrid's gaps of these glasses can miss those of real films by about 2 eV either way. Silica's is 9.9 eV against a measured 8.9 (Afanas'ev and Stesmans, 2000), and MgO's barriers on GaN are 2.3 eV for holes and 0.1 for electrons, against a measured 1.2 and 2.8 (Supardan and colleagues, 2019)."], "quench_ps": 13.8, "partly_crystallised": false, "strongest_bragg_peak_of_the_cations": 0.231, "barriers_ev": {"electrons": 0.489, "holes": 1.872}, "r2scan_gap_at_one_k_point_ev": 2.874, "largest_force_left_ev_angstrom": 0.058, "structure_from_learned_potential": {"lattice_angstrom": [[9.228, 5.328, 0.0], [-9.228, 5.328, 0.0], [0.0, 0.0, 46.002]], "sites_fractional": [["Si", 0.0048, 0.5028, 0.5941], ["Si", 0.1658, 0.8363, 0.5956], ["Si", 0.9995, 0.9989, 0.5963], ["Si", 0.1656, 0.3321, 0.5967], ["Si", 0.3349, 0.6666, 0.5967], ["Si", 0.3407, 0.1694, 0.5964], ["Si", 0.5006, 0.4984, 0.5971], ["Si", 0.6705, 0.8349, 0.5956], ["Si", 0.4977, 0.9978, 0.5966], ["Si", 0.6712, 0.3377, 0.596], ["Si", 0.8338, 0.6665, 0.5944], ["Si", 0.8326, 0.1715, 0.5946], ["C", 0.1706, 0.6713, 0.5823], ["C", 0.3339, 0.0008, 0.5823], ["C", 0.1694, 0.1663, 0.5838], ["C", 0.3335, 0.4987, 0.5832], ["C", 0.501, 0.8336, 0.5826], ["C", 0.5037, 0.3352, 0.5823], ["C", 0.6656, 0.6651, 0.5822], ["C", 0.8364, 0.004, 0.5821], ["C", 0.6634, 0.1668, 0.5826], ["C", 0.836, 0.5005, 0.5815], ["C", 0.0001, 0.8348, 0.5816], ["C", 0.0025, 0.3347, 0.5813], ["Si", 0.1677, 0.6678, 0.5411], ["Si", 0.3335, 0.0002, 0.5412], ["Si", 0.1671, 0.1666, 0.5417], ["Si", 0.3334, 0.4998, 0.5416], ["Si", 0.4999, 0.8333, 0.5414], ["Si", 0.5007, 0.3337, 0.5412], ["Si", 0.6658, 0.666, 0.5412], ["Si", 0.8341, 0.0007, 0.5411], ["Si", 0.6655, 0.1665, 0.5412], ["Si", 0.8334, 0.4997, 0.5407], ["Si", 0.0001, 0.8339, 0.5408], ["Si", 0.0008, 0.3335, 0.5407], ["C", 0.1667, 0.5, 0.5274], ["C", 0.3333, 0.8333, 0.5274], ["C", 0.1667, 1.0, 0.5274], ["C", 0.3333, 0.3333, 0.5274], ["C", 0.5, 0.6667, 0.5274], ["C", 0.5, 0.1667, 0.5274], ["C", 0.6667, 0.5, 0.5274], ["C", 0.8333, 0.8333, 0.5274], ["C", 0.6667, 1.0, 0.5274], ["C", 0.8333, 0.3333, 0.5274], ["C", 0.0, 0.6667, 0.5274], ["C", 0.0, 0.1667, 0.5274], ["Si", 0.1667, 0.5, 0.4862], ["Si", 0.3333, 0.8333, 0.4862], ["Si", 0.1667, 1.0, 0.4862], ["Si", 0.3333, 0.3333, 0.4862], ["Si", 0.5, 0.6667, 0.4862], ["Si", 0.5, 0.1667, 0.4862], ["Si", 0.6667, 0.5, 0.4862], ["Si", 0.8333, 0.8333, 0.4862], ["Si", 0.6667, 1.0, 0.4862], ["Si", 0.8333, 0.3333, 0.4862], ["Si", 0.0, 0.6667, 0.4862], ["Si", 0.0, 0.1667, 0.4862], ["C", 0.1667, 0.6667, 0.4725], ["C", 0.3333, 0.0, 0.4725], ["C", 0.1667, 0.1667, 0.4725], ["C", 0.3333, 0.5, 0.4725], ["C", 0.5, 0.8333, 0.4725], ["C", 0.5, 0.3333, 0.4725], ["C", 0.6667, 0.6667, 0.4725], ["C", 0.8333, 0.0, 0.4725], ["C", 0.6667, 0.1667, 0.4725], ["C", 0.8333, 0.5, 0.4725], ["C", 0.0, 0.8333, 0.4725], ["C", 0.0, 0.3333, 0.4725], ["Si", 0.1667, 0.6667, 0.4315], ["Si", 0.3333, 0.0, 0.4315], ["Si", 0.1667, 0.1667, 0.4315], ["Si", 0.3333, 0.5, 0.4315], ["Si", 0.5, 0.8333, 0.4315], ["Si", 0.5, 0.3333, 0.4315], ["Si", 0.6667, 0.6667, 0.4315], ["Si", 0.8333, 0.0, 0.4315], ["Si", 0.6667, 0.1667, 0.4315], ["Si", 0.8333, 0.5, 0.4315], ["Si", 0.0, 0.8333, 0.4315], ["Si", 0.0, 0.3333, 0.4315], ["C", 1.0, 0.5, 0.4179], ["C", 0.1667, 0.8333, 0.4179], ["C", 0.0, 0.0, 0.4179], ["C", 0.1667, 0.3333, 0.4179], ["C", 0.3333, 0.6667, 0.4179], ["C", 0.3333, 0.1667, 0.4179], ["C", 0.5, 0.5, 0.4179], ["C", 0.6667, 0.8333, 0.4179], ["C", 0.5, 1.0, 0.4179], ["C", 0.6667, 0.3333, 0.4179], ["C", 0.8333, 0.6667, 0.4179], ["C", 0.8333, 0.1667, 0.4179], ["Si", 1.0, 0.5, 0.3768], ["Si", 0.1667, 0.8333, 0.3768], ["Si", 0.0, 0.0, 0.3768], ["Si", 0.1667, 0.3333, 0.3768], ["Si", 0.3333, 0.6667, 0.3768], ["Si", 0.3333, 0.1667, 0.3768], ["Si", 0.5, 0.5, 0.3768], ["Si", 0.6667, 0.8333, 0.3768], ["Si", 0.5, 1.0, 0.3768], ["Si", 0.6667, 0.3333, 0.3768], ["Si", 0.8333, 0.6667, 0.3768], ["Si", 0.8333, 0.1667, 0.3768], ["C", 0.1667, 0.6667, 0.3631], ["C", 0.3333, 0.0, 0.3631], ["C", 0.1667, 0.1667, 0.3631], ["C", 0.3333, 0.5, 0.3631], ["C", 0.5, 0.8333, 0.3631], ["C", 0.5, 0.3333, 0.3631], ["C", 0.6667, 0.6667, 0.3631], ["C", 0.8333, 0.0, 0.3631], ["C", 0.6667, 0.1667, 0.3631], ["C", 0.8333, 0.5, 0.3631], ["C", 0.0, 0.8333, 0.3631], ["C", 0.0, 0.3333, 0.3631], ["H", 0.1667, 0.6667, 0.3398], ["H", 0.3333, 0.0, 0.3398], ["H", 0.1667, 0.1667, 0.3398], ["H", 0.3333, 0.5, 0.3398], ["H", 0.5, 0.8333, 0.3398], ["H", 0.5, 0.3333, 0.3398], ["H", 0.6667, 0.6667, 0.3398], ["H", 0.8333, 0.0, 0.3398], ["H", 0.6667, 0.1667, 0.3398], ["H", 0.8333, 0.5, 0.3398], ["H", 0.0, 0.8333, 0.3398], ["H", 0.0, 0.3333, 0.3398], ["Si", 0.0026, 0.4996, 0.0004], ["Si", 0.1676, 0.841, 0.9996], ["Si", 0.997, 0.0038, 0.0008], ["Si", 0.1723, 0.3385, 0.0004], ["Si", 0.334, 0.6729, 0.0013], ["Si", 0.3372, 0.1706, 0.9982], ["Si", 0.4999, 0.5033, 0.0002], ["Si", 0.6652, 0.8367, 1.0], ["Si", 0.4985, 0.0017, 0.9981], ["Si", 0.6681, 0.3388, 0.9988], ["Si", 0.8367, 0.6689, 0.0005], ["Si", 0.8364, 0.169, 0.9991], ["C", 0.1651, 0.6711, 0.0132], ["C", 0.3351, 0.0043, 0.0132], ["C", 0.1694, 0.1691, 0.0127], ["C", 0.3356, 0.505, 0.0144], ["C", 0.5009, 0.8386, 0.014], ["C", 0.5013, 0.3365, 0.0131], ["C", 0.6683, 0.6694, 0.0129], ["C", 0.8315, 0.0026, 0.0142], ["C", 0.6677, 0.17, 0.0115], ["C", 0.8352, 0.5011, 0.0135], ["C", 0.0005, 0.8373, 0.0139], ["C", 0.0024, 0.334, 0.0138], ["Si", 0.1662, 0.6677, 0.0546], ["Si", 0.3337, 0.0008, 0.0543], ["Si", 0.1675, 0.167, 0.0543], ["Si", 0.3338, 0.5008, 0.055], ["Si", 0.5003, 0.8348, 0.0547], ["Si", 0.5001, 0.3335, 0.0544], ["Si", 0.6668, 0.6672, 0.0545], ["Si", 0.8328, 0.0005, 0.0549], ["Si", 0.6667, 0.167, 0.0538], ["Si", 0.8334, 0.4998, 0.0547], ["Si", 0.0002, 0.834, 0.0548], ["Si", 0.0002, 0.3331, 0.0548], ["C", 0.1667, 0.5, 0.0683], ["C", 0.3333, 0.8333, 0.0683], ["C", 0.1667, 1.0, 0.0683], ["C", 0.3333, 0.3333, 0.0683], ["C", 0.5, 0.6667, 0.0683], ["C", 0.5, 0.1667, 0.0683], ["C", 0.6667, 0.5, 0.0683], ["C", 0.8333, 0.8333, 0.0683], ["C", 0.6667, 1.0, 0.0683], ["C", 0.8333, 0.3333, 0.0683], ["C", 0.0, 0.6667, 0.0683], ["C", 0.0, 0.1667, 0.0683], ["Si", 0.1667, 0.5, 0.1095], ["Si", 0.3333, 0.8333, 0.1095], ["Si", 0.1667, 1.0, 0.1095], ["Si", 0.3333, 0.3333, 0.1095], ["Si", 0.5, 0.6667, 0.1095], ["Si", 0.5, 0.1667, 0.1095], ["Si", 0.6667, 0.5, 0.1095], ["Si", 0.8333, 0.8333, 0.1095], ["Si", 0.6667, 1.0, 0.1095], ["Si", 0.8333, 0.3333, 0.1095], ["Si", 0.0, 0.6667, 0.1095], ["Si", 0.0, 0.1667, 0.1095], ["C", 0.1667, 0.6667, 0.1232], ["C", 0.3333, 0.0, 0.1232], ["C", 0.1667, 0.1667, 0.1232], ["C", 0.3333, 0.5, 0.1232], ["C", 0.5, 0.8333, 0.1232], ["C", 0.5, 0.3333, 0.1232], ["C", 0.6667, 0.6667, 0.1232], ["C", 0.8333, 0.0, 0.1232], ["C", 0.6667, 0.1667, 0.1232], ["C", 0.8333, 0.5, 0.1232], ["C", 0.0, 0.8333, 0.1232], ["C", 0.0, 0.3333, 0.1232], ["Si", 0.1667, 0.6667, 0.1642], ["Si", 0.3333, 0.0, 0.1642], ["Si", 0.1667, 0.1667, 0.1642], ["Si", 0.3333, 0.5, 0.1642], ["Si", 0.5, 0.8333, 0.1642], ["Si", 0.5, 0.3333, 0.1642], ["Si", 0.6667, 0.6667, 0.1642], ["Si", 0.8333, 0.0, 0.1642], ["Si", 0.6667, 0.1667, 0.1642], ["Si", 0.8333, 0.5, 0.1642], ["Si", 0.0, 0.8333, 0.1642], ["Si", 0.0, 0.3333, 0.1642], ["C", 1.0, 0.5, 0.1778], ["C", 0.1667, 0.8333, 0.1778], ["C", 0.0, 0.0, 0.1778], ["C", 0.1667, 0.3333, 0.1778], ["C", 0.3333, 0.6667, 0.1778], ["C", 0.3333, 0.1667, 0.1778], ["C", 0.5, 0.5, 0.1778], ["C", 0.6667, 0.8333, 0.1778], ["C", 0.5, 1.0, 0.1778], ["C", 0.6667, 0.3333, 0.1778], ["C", 0.8333, 0.6667, 0.1778], ["C", 0.8333, 0.1667, 0.1778], ["Si", 1.0, 0.5, 0.2189], ["Si", 0.1667, 0.8333, 0.2189], ["Si", 0.0, 0.0, 0.2189], ["Si", 0.1667, 0.3333, 0.2189], ["Si", 0.3333, 0.6667, 0.2189], ["Si", 0.3333, 0.1667, 0.2189], ["Si", 0.5, 0.5, 0.2189], ["Si", 0.6667, 0.8333, 0.2189], ["Si", 0.5, 1.0, 0.2189], ["Si", 0.6667, 0.3333, 0.2189], ["Si", 0.8333, 0.6667, 0.2189], ["Si", 0.8333, 0.1667, 0.2189], ["C", 0.1667, 0.6667, 0.2326], ["C", 0.3333, 0.0, 0.2326], ["C", 0.1667, 0.1667, 0.2326], ["C", 0.3333, 0.5, 0.2326], ["C", 0.5, 0.8333, 0.2326], ["C", 0.5, 0.3333, 0.2326], ["C", 0.6667, 0.6667, 0.2326], ["C", 0.8333, 0.0, 0.2326], ["C", 0.6667, 0.1667, 0.2326], ["C", 0.8333, 0.5, 0.2326], ["C", 0.0, 0.8333, 0.2326], ["C", 0.0, 0.3333, 0.2326], ["H", 0.1667, 0.6667, 0.2559], ["H", 0.3333, 0.0, 0.2559], ["H", 0.1667, 0.1667, 0.2559], ["H", 0.3333, 0.5, 0.2559], ["H", 0.5, 0.8333, 0.2559], ["H", 0.5, 0.3333, 0.2559], ["H", 0.6667, 0.6667, 0.2559], ["H", 0.8333, 0.0, 0.2559], ["H", 0.6667, 0.1667, 0.2559], ["H", 0.8333, 0.5, 0.2559], ["H", 0.0, 0.8333, 0.2559], ["H", 0.0, 0.3333, 0.2559], ["Zr", 0.5293, 0.3535, 0.6617], ["O", 0.6886, 0.3061, 0.6886], ["O", 0.2509, 0.3804, 0.6996], ["O", 0.1278, 0.592, 0.6838], ["Zr", 0.5076, 0.3525, 0.9325], ["O", 0.7591, 0.0137, 0.6822], ["O", 0.8968, 0.3483, 0.7493], ["Zr", 0.0834, 0.7753, 0.8746], ["Zr", 0.4221, 0.5549, 0.723], ["O", 0.8198, 0.8002, 0.6901], ["O", 0.1679, 0.8642, 0.9638], ["O", 0.1409, 0.8765, 0.6878], ["O", 0.8307, 0.1896, 0.6298], ["O", 0.8801, 0.5956, 0.6811], ["O", 0.9574, 0.7215, 0.7923], ["O", 0.144, 0.9817, 0.9108], ["Zr", 0.8778, 0.4189, 0.6628], ["O", 0.6817, 0.0597, 0.9045], ["O", 0.3144, 0.5503, 0.8467], ["O", 0.4835, 0.9992, 0.9626], ["O", 0.2135, 0.7231, 0.8509], ["O", 0.541, 0.9184, 0.7943], ["O", 0.3661, 0.1737, 0.6323], ["O", 0.3721, 0.1775, 0.6872], ["O", 0.0974, 0.0529, 0.7469], ["O", 0.3798, 0.3466, 0.7451], ["Zr", 0.4122, 0.4378, 0.8353], ["O", 0.9983, 0.4814, 0.9646], ["Zr", 0.6644, 0.6584, 0.8874], ["O", 0.5873, 0.7419, 0.8541], ["O", 0.4586, 0.4757, 0.908], ["O", 0.4174, 0.6395, 0.6844], ["O", 0.5078, 0.5218, 0.7944], ["Zr", 0.9591, 0.8046, 0.6606], ["Zr", 0.2321, 0.193, 0.7158], ["O", 0.8165, 0.8401, 0.9131], ["Zr", 0.2175, 0.7487, 0.7131], ["O", 0.889, 0.4005, 0.8176], ["Zr", 0.3386, 0.9922, 0.9324], ["O", 0.8326, 0.0543, 0.8521], ["O", 0.3347, 0.6592, 0.6324], ["Dy", 0.0703, 0.1136, 0.8709], ["O", 0.1538, 0.3249, 0.6327], ["Dy", 0.4076, 0.1255, 0.8569], ["O", 0.5908, 0.4878, 0.856], ["O", 0.0307, 0.3132, 0.8606], ["O", 0.1615, 0.9666, 0.854], ["Dy", 0.5454, 0.8496, 0.6625], ["O", 0.6594, 0.8421, 0.9647], ["O", 0.5212, 0.7465, 0.9078], ["Zr", 0.0998, 0.5032, 0.8378], ["Dy", 0.8543, 0.9713, 0.7226], ["Zr", 0.4013, 0.7642, 0.8715], ["O", 0.0017, 0.692, 0.9162], ["Zr", 0.7655, 0.9902, 0.9325], ["O", 0.7233, 0.4865, 0.7997], ["Zr", 0.4853, 0.9352, 0.7566], ["O", 0.6717, 0.36, 0.9627], ["O", 0.4798, 0.985, 0.6327], ["O", 0.8486, 0.1676, 0.9632], ["O", 0.851, 0.7001, 0.8645], ["O", 0.5099, 0.9512, 0.8515], ["Zr", 0.777, 0.4791, 0.8439], ["O", 0.8692, 0.788, 0.7453], ["Zr", 0.0412, 0.3382, 0.9343], ["Zr", 0.5197, 0.3394, 0.7766], ["O", 0.854, 0.6683, 0.9649], ["Zr", 0.7309, 0.6764, 0.7822], ["O", 0.767, 0.852, 0.8002], ["O", 0.8423, 0.6695, 0.6294], ["O", 0.9847, 0.3224, 0.6773], ["O", 0.4342, 0.2502, 0.814], ["O", 0.0417, 0.0973, 0.6929], ["Zr", 0.075, 0.8571, 0.7609], ["O", 0.9666, 0.5434, 0.8644], ["O", 0.6152, 0.6584, 0.7419], ["O", 0.4912, 0.4995, 0.9642], ["O", 0.5644, 0.4945, 0.6946], ["O", 0.8814, 0.3577, 0.9126], ["O", 0.3086, 0.8558, 0.8996], ["O", 0.4967, 0.4767, 0.6327], ["O", 0.4464, 0.1752, 0.9072], ["Zr", 0.3206, 0.9929, 0.661], ["O", 0.4007, 0.9085, 0.6894], ["Zr", 0.9424, 0.5087, 0.7789], ["O", 0.3345, 0.6785, 0.9664], ["Zr", 0.9877, 0.8569, 0.9377], ["O", 0.2054, 0.5024, 0.9141], ["O", 0.1319, 0.5634, 0.7942], ["Zr", 0.8165, 0.2152, 0.8763], ["O", 0.291, 0.26, 0.8593], ["O", 0.1603, 0.8518, 0.6317], ["O", 0.9921, 0.9911, 0.633], ["O", 0.6845, 0.354, 0.6326], ["O", 0.6795, 0.0381, 0.7358], ["Zr", 0.3913, 0.5888, 0.9352], ["Zr", 0.7611, 0.6093, 0.7145], ["O", 0.6743, 0.2725, 0.8597], ["Zr", 0.8602, 0.5071, 0.9353], ["O", 0.6815, 0.8424, 0.6302], ["Zr", 0.2192, 0.4927, 0.664], ["O", 0.013, 0.505, 0.6294], ["O", 0.9692, 0.1507, 0.9115], ["O", 0.0331, 0.6707, 0.7389], ["O", 0.7101, 0.451, 0.7454], ["O", 0.3709, 0.7171, 0.7371], ["O", 0.6998, 0.5004, 0.9118], ["O", 0.2803, 0.911, 0.7485], ["Zr", 0.933, 0.1275, 0.6589], ["O", 0.1832, 0.3503, 0.965], ["Zr", 0.7113, 0.249, 0.7305], ["Zr", 0.665, 0.916, 0.8285], ["O", 0.5382, 0.1648, 0.7579], ["O", 0.9798, 0.9983, 0.9654], ["O", 0.3549, 0.179, 0.9622]]}, "structure_after_r2scan": {"lattice_angstrom": [[9.228, 5.328, 0.0], [-9.228, 5.328, 0.0], [0.0, 0.0, 46.002]], "sites_fractional": [["Si", 0.0037, 0.501, 0.5942], ["Si", 0.1648, 0.8342, 0.5955], ["Si", 0.9987, 0.997, 0.5962], ["Si", 0.1647, 0.33, 0.5965], ["Si", 0.334, 0.6643, 0.5967], ["Si", 0.3395, 0.1672, 0.5963], ["Si", 0.4994, 0.4965, 0.5969], ["Si", 0.6701, 0.8338, 0.5956], ["Si", 0.4968, 0.9955, 0.5966], ["Si", 0.6701, 0.3357, 0.5958], ["Si", 0.8328, 0.6648, 0.5942], ["Si", 0.8317, 0.1699, 0.5947], ["C", 0.1696, 0.6693, 0.5824], ["C", 0.3332, 0.9989, 0.5823], ["C", 0.1687, 0.1645, 0.5837], ["C", 0.3326, 0.4971, 0.5831], ["C", 0.5003, 0.8317, 0.5827], ["C", 0.5027, 0.3336, 0.5822], ["C", 0.6648, 0.6639, 0.5823], ["C", 0.8358, 0.0029, 0.5821], ["C", 0.6627, 0.1651, 0.5826], ["C", 0.8353, 0.4991, 0.5815], ["C", 0.9992, 0.8331, 0.5816], ["C", 0.0014, 0.3331, 0.5814], ["Si", 0.1676, 0.6675, 0.5411], ["Si", 0.3333, 0.9998, 0.5412], ["Si", 0.167, 0.1662, 0.5416], ["Si", 0.3333, 0.4995, 0.5416], ["Si", 0.4997, 0.8329, 0.5414], ["Si", 0.5006, 0.3334, 0.5412], ["Si", 0.6656, 0.6657, 0.5412], ["Si", 0.8341, 0.0007, 0.5411], ["Si", 0.6653, 0.1661, 0.5412], ["Si", 0.8333, 0.4994, 0.5407], ["Si", 1.0, 0.8336, 0.5408], ["Si", 0.0005, 0.3332, 0.5408], ["C", 0.1667, 0.5, 0.5274], ["C", 0.3333, 0.8333, 0.5274], ["C", 0.1667, 1.0, 0.5274], ["C", 0.3333, 0.3333, 0.5274], ["C", 0.5, 0.6667, 0.5274], ["C", 0.5, 0.1667, 0.5274], ["C", 0.6667, 0.5, 0.5274], ["C", 0.8333, 0.8333, 0.5274], ["C", 0.6667, 1.0, 0.5274], ["C", 0.8333, 0.3333, 0.5274], ["C", 0.0, 0.6667, 0.5274], ["C", 0.0, 0.1667, 0.5274], ["Si", 0.1667, 0.5, 0.4862], ["Si", 0.3333, 0.8333, 0.4862], ["Si", 0.1667, 1.0, 0.4862], ["Si", 0.3333, 0.3333, 0.4862], ["Si", 0.5, 0.6667, 0.4862], ["Si", 0.5, 0.1667, 0.4862], ["Si", 0.6667, 0.5, 0.4862], ["Si", 0.8333, 0.8333, 0.4862], ["Si", 0.6667, 1.0, 0.4862], ["Si", 0.8333, 0.3333, 0.4862], ["Si", 0.0, 0.6667, 0.4862], ["Si", 0.0, 0.1667, 0.4862], ["C", 0.1667, 0.6667, 0.4725], ["C", 0.3333, 0.0, 0.4725], ["C", 0.1667, 0.1667, 0.4725], ["C", 0.3333, 0.5, 0.4725], ["C", 0.5, 0.8333, 0.4725], ["C", 0.5, 0.3333, 0.4725], ["C", 0.6667, 0.6667, 0.4725], ["C", 0.8333, 0.0, 0.4725], ["C", 0.6667, 0.1667, 0.4725], ["C", 0.8333, 0.5, 0.4725], ["C", 0.0, 0.8333, 0.4725], ["C", 0.0, 0.3333, 0.4725], ["Si", 0.1667, 0.6667, 0.4315], ["Si", 0.3333, 0.0, 0.4315], ["Si", 0.1667, 0.1667, 0.4315], ["Si", 0.3333, 0.5, 0.4315], ["Si", 0.5, 0.8333, 0.4315], ["Si", 0.5, 0.3333, 0.4315], ["Si", 0.6667, 0.6667, 0.4315], ["Si", 0.8333, 0.0, 0.4315], ["Si", 0.6667, 0.1667, 0.4315], ["Si", 0.8333, 0.5, 0.4315], ["Si", 0.0, 0.8333, 0.4315], ["Si", 0.0, 0.3333, 0.4315], ["C", 1.0, 0.5, 0.4179], ["C", 0.1667, 0.8333, 0.4179], ["C", 0.0, 0.0, 0.4179], ["C", 0.1667, 0.3333, 0.4179], ["C", 0.3333, 0.6667, 0.4179], ["C", 0.3333, 0.1667, 0.4179], ["C", 0.5, 0.5, 0.4179], ["C", 0.6667, 0.8333, 0.4179], ["C", 0.5, 1.0, 0.4179], ["C", 0.6667, 0.3333, 0.4179], ["C", 0.8333, 0.6667, 0.4179], ["C", 0.8333, 0.1667, 0.4179], ["Si", 1.0, 0.5, 0.3768], ["Si", 0.1667, 0.8333, 0.3768], ["Si", 0.0, 0.0, 0.3768], ["Si", 0.1667, 0.3333, 0.3768], ["Si", 0.3333, 0.6667, 0.3768], ["Si", 0.3333, 0.1667, 0.3768], ["Si", 0.5, 0.5, 0.3768], ["Si", 0.6667, 0.8333, 0.3768], ["Si", 0.5, 1.0, 0.3768], ["Si", 0.6667, 0.3333, 0.3768], ["Si", 0.8333, 0.6667, 0.3768], ["Si", 0.8333, 0.1667, 0.3768], ["C", 0.1667, 0.6667, 0.3631], ["C", 0.3333, 0.0, 0.3631], ["C", 0.1667, 0.1667, 0.3631], ["C", 0.3333, 0.5, 0.3631], ["C", 0.5, 0.8333, 0.3631], ["C", 0.5, 0.3333, 0.3631], ["C", 0.6667, 0.6667, 0.3631], ["C", 0.8333, 0.0, 0.3631], ["C", 0.6667, 0.1667, 0.3631], ["C", 0.8333, 0.5, 0.3631], ["C", 0.0, 0.8333, 0.3631], ["C", 0.0, 0.3333, 0.3631], ["H", 0.1667, 0.6667, 0.3398], ["H", 0.3333, 0.0, 0.3398], ["H", 0.1667, 0.1667, 0.3398], ["H", 0.3333, 0.5, 0.3398], ["H", 0.5, 0.8333, 0.3398], ["H", 0.5, 0.3333, 0.3398], ["H", 0.6667, 0.6667, 0.3398], ["H", 0.8333, 0.0, 0.3398], ["H", 0.6667, 0.1667, 0.3398], ["H", 0.8333, 0.5, 0.3398], ["H", 0.0, 0.8333, 0.3398], ["H", 0.0, 0.3333, 0.3398], ["Si", 0.0002, 0.4965, 0.0004], ["Si", 0.1657, 0.8377, 0.9997], ["Si", 0.9945, 0.0003, 0.0007], ["Si", 0.1702, 0.3361, 0.0004], ["Si", 0.3327, 0.6699, 0.0011], ["Si", 0.3347, 0.1669, 0.9986], ["Si", 0.4978, 0.4999, 0.0003], ["Si", 0.6632, 0.8333, 0.0005], ["Si", 0.4964, 0.9985, 0.9984], ["Si", 0.6657, 0.3354, 0.9992], ["Si", 0.8346, 0.6657, 0.0006], ["Si", 0.8338, 0.1653, 0.9994], ["C", 0.1637, 0.6682, 0.013], ["C", 0.3331, 0.0012, 0.0133], ["C", 0.1671, 0.1665, 0.0125], ["C", 0.3339, 0.5023, 0.0143], ["C", 0.4989, 0.8356, 0.0141], ["C", 0.4992, 0.3335, 0.0132], ["C", 0.6666, 0.6662, 0.013], ["C", 0.8301, 0.9998, 0.0144], ["C", 0.6658, 0.1671, 0.0116], ["C", 0.8334, 0.4985, 0.0136], ["C", 0.9987, 0.8347, 0.0138], ["C", 0.0006, 0.3314, 0.0137], ["Si", 0.1659, 0.6671, 0.0545], ["Si", 0.3334, 0.0002, 0.0544], ["Si", 0.167, 0.1665, 0.0542], ["Si", 0.3335, 0.5003, 0.0549], ["Si", 0.4999, 0.8342, 0.0547], ["Si", 0.4997, 0.333, 0.0544], ["Si", 0.6666, 0.6665, 0.0545], ["Si", 0.8325, 0.0001, 0.0549], ["Si", 0.6663, 0.1665, 0.0539], ["Si", 0.8332, 0.4994, 0.0547], ["Si", 0.9999, 0.8336, 0.0548], ["Si", 0.9999, 0.3326, 0.0547], ["C", 0.1667, 0.5, 0.0683], ["C", 0.3333, 0.8333, 0.0683], ["C", 0.1667, 1.0, 0.0683], ["C", 0.3333, 0.3333, 0.0683], ["C", 0.5, 0.6667, 0.0683], ["C", 0.5, 0.1667, 0.0683], ["C", 0.6667, 0.5, 0.0683], ["C", 0.8333, 0.8333, 0.0683], ["C", 0.6667, 1.0, 0.0683], ["C", 0.8333, 0.3333, 0.0683], ["C", 0.0, 0.6667, 0.0683], ["C", 0.0, 0.1667, 0.0683], ["Si", 0.1667, 0.5, 0.1095], ["Si", 0.3333, 0.8333, 0.1095], ["Si", 0.1667, 1.0, 0.1095], ["Si", 0.3333, 0.3333, 0.1095], ["Si", 0.5, 0.6667, 0.1095], ["Si", 0.5, 0.1667, 0.1095], ["Si", 0.6667, 0.5, 0.1095], ["Si", 0.8333, 0.8333, 0.1095], ["Si", 0.6667, 1.0, 0.1095], ["Si", 0.8333, 0.3333, 0.1095], ["Si", 0.0, 0.6667, 0.1095], ["Si", 0.0, 0.1667, 0.1095], ["C", 0.1667, 0.6667, 0.1232], ["C", 0.3333, 0.0, 0.1232], ["C", 0.1667, 0.1667, 0.1232], ["C", 0.3333, 0.5, 0.1232], ["C", 0.5, 0.8333, 0.1232], ["C", 0.5, 0.3333, 0.1232], ["C", 0.6667, 0.6667, 0.1232], ["C", 0.8333, 0.0, 0.1232], ["C", 0.6667, 0.1667, 0.1232], ["C", 0.8333, 0.5, 0.1232], ["C", 0.0, 0.8333, 0.1232], ["C", 0.0, 0.3333, 0.1232], ["Si", 0.1667, 0.6667, 0.1642], ["Si", 0.3333, 0.0, 0.1642], ["Si", 0.1667, 0.1667, 0.1642], ["Si", 0.3333, 0.5, 0.1642], ["Si", 0.5, 0.8333, 0.1642], ["Si", 0.5, 0.3333, 0.1642], ["Si", 0.6667, 0.6667, 0.1642], ["Si", 0.8333, 0.0, 0.1642], ["Si", 0.6667, 0.1667, 0.1642], ["Si", 0.8333, 0.5, 0.1642], ["Si", 0.0, 0.8333, 0.1642], ["Si", 0.0, 0.3333, 0.1642], ["C", 1.0, 0.5, 0.1778], ["C", 0.1667, 0.8333, 0.1778], ["C", 0.0, 0.0, 0.1778], ["C", 0.1667, 0.3333, 0.1778], ["C", 0.3333, 0.6667, 0.1778], ["C", 0.3333, 0.1667, 0.1778], ["C", 0.5, 0.5, 0.1778], ["C", 0.6667, 0.8333, 0.1778], ["C", 0.5, 1.0, 0.1778], ["C", 0.6667, 0.3333, 0.1778], ["C", 0.8333, 0.6667, 0.1778], ["C", 0.8333, 0.1667, 0.1778], ["Si", 1.0, 0.5, 0.2189], ["Si", 0.1667, 0.8333, 0.2189], ["Si", 0.0, 0.0, 0.2189], ["Si", 0.1667, 0.3333, 0.2189], ["Si", 0.3333, 0.6667, 0.2189], ["Si", 0.3333, 0.1667, 0.2189], ["Si", 0.5, 0.5, 0.2189], ["Si", 0.6667, 0.8333, 0.2189], ["Si", 0.5, 1.0, 0.2189], ["Si", 0.6667, 0.3333, 0.2189], ["Si", 0.8333, 0.6667, 0.2189], ["Si", 0.8333, 0.1667, 0.2189], ["C", 0.1667, 0.6667, 0.2326], ["C", 0.3333, 0.0, 0.2326], ["C", 0.1667, 0.1667, 0.2326], ["C", 0.3333, 0.5, 0.2326], ["C", 0.5, 0.8333, 0.2326], ["C", 0.5, 0.3333, 0.2326], ["C", 0.6667, 0.6667, 0.2326], ["C", 0.8333, 0.0, 0.2326], ["C", 0.6667, 0.1667, 0.2326], ["C", 0.8333, 0.5, 0.2326], ["C", 0.0, 0.8333, 0.2326], ["C", 0.0, 0.3333, 0.2326], ["H", 0.1667, 0.6667, 0.2559], ["H", 0.3333, 0.0, 0.2559], ["H", 0.1667, 0.1667, 0.2559], ["H", 0.3333, 0.5, 0.2559], ["H", 0.5, 0.8333, 0.2559], ["H", 0.5, 0.3333, 0.2559], ["H", 0.6667, 0.6667, 0.2559], ["H", 0.8333, 0.0, 0.2559], ["H", 0.6667, 0.1667, 0.2559], ["H", 0.8333, 0.5, 0.2559], ["H", 0.0, 0.8333, 0.2559], ["H", 0.0, 0.3333, 0.2559], ["Zr", 0.5262, 0.3493, 0.661], ["O", 0.687, 0.2995, 0.6886], ["O", 0.2489, 0.3712, 0.699], ["O", 0.1267, 0.5845, 0.6838], ["Zr", 0.4989, 0.3404, 0.9332], ["O", 0.7552, 0.0044, 0.6824], ["O", 0.8919, 0.3362, 0.7499], ["Zr", 0.0716, 0.7613, 0.8746], ["Zr", 0.4185, 0.5444, 0.7228], ["O", 0.8192, 0.7923, 0.6903], ["O", 0.1641, 0.8588, 0.9638], ["O", 0.1397, 0.8704, 0.6877], ["O", 0.8289, 0.1862, 0.63], ["O", 0.8781, 0.5882, 0.6807], ["O", 0.9513, 0.7085, 0.7921], ["O", 0.1383, 0.9721, 0.9108], ["Zr", 0.8746, 0.4095, 0.6624], ["O", 0.6716, 0.0459, 0.9053], ["O", 0.3031, 0.5358, 0.8473], ["O", 0.4807, 0.9938, 0.9627], ["O", 0.2021, 0.7083, 0.8515], ["O", 0.5368, 0.9088, 0.7942], ["O", 0.3645, 0.1697, 0.6322], ["O", 0.37, 0.1711, 0.6869], ["O", 0.0906, 0.0405, 0.7461], ["O", 0.3736, 0.3346, 0.7452], ["Zr", 0.4055, 0.4296, 0.8351], ["O", 0.9923, 0.4753, 0.9646], ["Zr", 0.6541, 0.6452, 0.8882], ["O", 0.5755, 0.7231, 0.8538], ["O", 0.4434, 0.4566, 0.9085], ["O", 0.4157, 0.6313, 0.6843], ["O", 0.5006, 0.5097, 0.7944], ["Zr", 0.9572, 0.7969, 0.6604], ["Zr", 0.2286, 0.1835, 0.7155], ["O", 0.8089, 0.8292, 0.9135], ["Zr", 0.2144, 0.7412, 0.7128], ["O", 0.8787, 0.3879, 0.8178], ["Zr", 0.3345, 0.9811, 0.9327], ["O", 0.8217, 0.0372, 0.8531], ["O", 0.3343, 0.656, 0.6324], ["Dy", 0.0579, 0.1009, 0.8707], ["O", 0.1528, 0.3214, 0.6324], ["Dy", 0.3956, 0.1169, 0.8575], ["O", 0.5791, 0.4715, 0.8569], ["O", 0.0193, 0.2978, 0.8604], ["O", 0.1522, 0.9534, 0.8543], ["Dy", 0.5414, 0.8418, 0.6624], ["O", 0.6568, 0.8371, 0.9653], ["O", 0.5107, 0.7275, 0.9079], ["Zr", 0.0889, 0.4889, 0.8381], ["Dy", 0.8522, 0.9624, 0.7227], ["Zr", 0.3905, 0.7488, 0.872], ["O", 0.9946, 0.6824, 0.9163], ["Zr", 0.7602, 0.9801, 0.9334], ["O", 0.7148, 0.4745, 0.8001], ["Zr", 0.4815, 0.9249, 0.7564], ["O", 0.6672, 0.3537, 0.963], ["O", 0.478, 0.9799, 0.6328], ["O", 0.8451, 0.161, 0.9634], ["O", 0.8406, 0.6863, 0.8647], ["O", 0.5006, 0.9336, 0.8517], ["Zr", 0.7653, 0.4639, 0.8444], ["O", 0.8636, 0.7775, 0.7454], ["Zr", 0.0308, 0.3274, 0.9348], ["Zr", 0.5144, 0.3274, 0.7765], ["O", 0.8508, 0.6626, 0.9649], ["Zr", 0.7245, 0.6648, 0.782], ["O", 0.759, 0.8377, 0.8006], ["O", 0.839, 0.6658, 0.6293], ["O", 0.9827, 0.3151, 0.677], ["O", 0.4296, 0.2377, 0.8138], ["O", 0.0374, 0.09, 0.6928], ["Zr", 0.0697, 0.8462, 0.7608], ["O", 0.9547, 0.5279, 0.8649], ["O", 0.6103, 0.6468, 0.7419], ["O", 0.4864, 0.4917, 0.9643], ["O", 0.5626, 0.4861, 0.6947], ["O", 0.8705, 0.3457, 0.9131], ["O", 0.302, 0.842, 0.9004], ["O", 0.4933, 0.4738, 0.6327], ["O", 0.438, 0.1642, 0.9072], ["Zr", 0.3197, 0.9876, 0.6607], ["O", 0.3978, 0.9013, 0.6893], ["Zr", 0.9337, 0.4966, 0.7791], ["O", 0.3329, 0.673, 0.9662], ["Zr", 0.9832, 0.8494, 0.9379], ["O", 0.1929, 0.491, 0.914], ["O", 0.1221, 0.5476, 0.7945], ["Zr", 0.8055, 0.2003, 0.8772], ["O", 0.278, 0.2464, 0.8576], ["O", 0.1581, 0.8481, 0.6316], ["O", 0.9907, 0.9872, 0.6329], ["O", 0.6814, 0.3499, 0.6324], ["O", 0.6776, 0.0289, 0.7361], ["Zr", 0.377, 0.571, 0.9356], ["Zr", 0.7603, 0.6008, 0.7145], ["O", 0.6651, 0.2577, 0.8602], ["Zr", 0.8524, 0.4985, 0.9357], ["O", 0.6822, 0.8427, 0.6302], ["Zr", 0.2184, 0.4867, 0.6636], ["O", 0.0115, 0.5017, 0.6296], ["O", 0.9606, 0.1409, 0.9114], ["O", 0.0276, 0.6618, 0.7382], ["O", 0.7083, 0.4418, 0.7457], ["O", 0.3679, 0.7089, 0.7367], ["O", 0.6911, 0.4917, 0.9123], ["O", 0.2751, 0.8995, 0.7489], ["Zr", 0.9275, 0.1181, 0.6587], ["O", 0.1808, 0.3491, 0.9647], ["Zr", 0.7086, 0.239, 0.7302], ["Zr", 0.6552, 0.9006, 0.829], ["O", 0.5345, 0.1555, 0.7574], ["O", 0.9745, 0.9917, 0.9652], ["O", 0.3505, 0.1713, 0.9625]]}, "definitions": "The barrier for holes is the channel's valence edge less the insulator's, and that for electrons is the insulator's conduction edge less the channel's. By our own rule, the glass's valence edge passes over one filled level for every 20 anions, which in oxides usually puts it 0.2 to 0.7 eV under the highest, and with nitrogen can put it further. Its conduction edge passes over up to as many empty levels that are spread over fewer than ten atoms.", "run_times": ["r²SCAN and HSE06 on the channel's crystal in our DFT code (8 atoms): 8 s on 16 vCPUs (Intel Xeon).", "melt, quench and vibrations of the glass with PET-MAD, 6 runs (103 atoms): 957 to 1,817 s each on 4 vCPUs (AMD EPYC, Intel Xeon).", "r²SCAN relaxation of the glass in our DFT code, 6 runs (103 atoms): 109 to 394 s each on 16 vCPUs (AMD EPYC, Intel Xeon).", "levels of the glass in our DFT code, once with HSE06 and twice with dielectric-dependent PBE0, 6 runs (103 atoms): 258 to 409 s each on 16 vCPUs (AMD EPYC, Intel Xeon).", "melt and quench of the insulator on the channel with PET-MAD, 10 runs (283 atoms): 1,146 to 1,542 s each on 16 vCPUs (AMD EPYC).", "r²SCAN relaxation of the stack in our DFT code, 10 runs (379 atoms): 193 to 1,032 s each on 16 vCPUs (AMD EPYC, Intel Xeon)."]}